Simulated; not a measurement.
{"formula": "TiPd4Zn2Ga", "space_group": "P4/mmm", "property": "plasma frequency and Fermi velocity", "method": {"name": "r²SCAN", "program": "The DFT code and BoltzTraP2 26.3.1", "known_error": "In our tests on 28 metals, its plasma frequencies missed the measured ones by 13% in the median and were mostly too high, most of all in the magnets Fe and FeSn, at 1.7 and 2.6 times the measured."}, "notes": ["BoltzTraP2 interpolated the bands from 432 irreducible k-points. The sums over the Fermi surface are at 300 K, without spin–orbit coupling. The plasma frequency is Drude's, unscreened. All electrons are taken to have one mean free path λ, which isn't calculated. Correlations that make electrons heavier are left out."], "values": {"plasma_frequency_eV": 4.91, "rms_fermi_velocity_1e5_m_per_s": 5.42, "resistivity_times_mean_free_path_1e-16_ohm_m2": 11.7, "lowest_plasma_frequency_eV": 3.5, "highest_plasma_frequency_eV": 5.48, "resistivity_times_mean_free_path_along_best_axis_1e-16_ohm_m2": 9.52, "resistivity_times_mean_free_path_along_worst_axis_1e-16_ohm_m2": 21.9}, "structure": {"cell": {"a": 4.463, "c": 5.803}, "sites": [["Ti", "1a", 0, 0, 0], ["Pd", "4i", 0, 0.5, 0.2553], ["Zn", "1b", 0, 0, 0.5], ["Zn", "1c", 0.5, 0.5, 0], ["Ga", "1d", 0.5, 0.5, 0.5]], "relaxed_in": "r²SCAN", "starting_structure": "a calculated one from the Open Quantum Materials Database"}, "ground_state": {"method": "r²SCAN", "program": "dft", "energy_above_hull_meV_per_atom": 49, "magnetic_order": "none"}, "notes_on_the_results": {"notes": ["The plasma frequency is 5.48 eV in the ab plane and 3.50 along c, with a root mean square of 4.91. On their own k-mesh, these sums have 0.45 states per eV and atom at the Fermi level.", "The resistivity times λ is 9.52 × 10⁻¹⁶ Ω m² in the ab plane and 21.9 along c, with a harmonic mean of 11.7."]}, "run_times": {"this_property": ["r²SCAN single point with band energies, 2 runs (8 atoms, 392 k-points): 13 s (bands at 75 k-points) and 15 s (bands at 180 k-points) on 4 vCPUs (AMD EPYC).", "r²SCAN single point with band energies, 3 runs (8 atoms, 392 k-points): from 10 s (bands at 432 k-points) to 12 s (bands at 320 k-points) on 16 vCPUs (AMD EPYC), summing to 34 s.", "BoltzTraP2, band interpolation and Boltzmann transport, 3 runs (8 atoms, 5 bands): from 6 s (75 irreducible k-points) to 7 s (432 irreducible k-points) on 4 vCPUs (Intel Xeon), summing to 20 s.", "Together these used 12 vCPU-minutes."]}}